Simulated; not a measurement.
{"formula": "Bi12GeO20", "space_group": "I23", "property": "point defect", "of": {"defect": "Al on Ge's site"}, "method": {"name": "r²SCAN supercell at one k-point, searched from several starting structures in PBEsol, relaxed in VASP, given its energies by single points in our DFT code, corrected for its size, and set against HSE06's band edges", "program": "VASP 6.6.1 for the supercells' structures, with our DFT code for their energies, our DFT code for the band edges and the permittivity, and pydefect 0.10.1 for the correction", "known_error": "Twenty-four acceptors' levels were 0.26 eV from measured ones on average, and mostly too deep, and localised holes were up to 0.8 eV too deep; formation energies were 0.5 eV off for Schottky and Frenkel pairs, nearly all in halides, and a like calculation of neutral oxygen vacancies was 0.8 eV off. All those tests but the oxygen vacancies' had VASP's energies for the supercells, and not our DFT code's. The cells weren't relaxed again in our DFT code, which would usually change the energies only slightly."}, "notes": ["Charges from +1 to −1 were calculated, in a supercell of 66 atoms whose images lie 10.2 Å apart. There, at one mean-value k-point, away from Γ, VASP relaxed eight defect structures with PBEsol, and then, with r²SCAN, the best at each charge that the defect held. A relaxation stops, often at its first step in the second functional, once it is predicted to gain under 4 meV more in the first or 8 meV in the second, and that gain is counted. One that runs out of steps may have up to 50 meV left. The size correction (after Kumagai and Oba) uses a static permittivity of 37.", "The remaining notes are on the crystal's structure and ground state.", "With spin–orbit coupling a gap in r²SCAN is usually too narrow, so it needn't be nearer the real one than the gap without."], "caution": "Some of these results are doubtful; see the notes after them.", "structure": {"cell": {"a": 10.191}, "sites": [["Bi", "24f", 0.0165, 0.1762, 0.6813], ["Ge", "2a", 0, 0, 0], ["O", "8c", 0.1004, 0.1004, 0.1004], ["O", "8c", 0.3049, 0.3049, 0.3049], ["O", "24f", 0.0127, 0.3663, 0.2514]], "relaxed_in": "r²SCAN", "starting_structure": "a measured one from the Crystallography Open Database"}, "values": {"host_band_gap_eV": 3.62, "stable_charges": [1, 0, -1], "transition_levels": [{"charges": "+1/0", "above_valence_band_eV": null, "below_conduction_band_eV": null}, {"charges": "0/-1", "above_valence_band_eV": 0.6, "below_conduction_band_eV": 3.03, "kind": "hole localised at the defect"}], "formation_energy_with_fermi_level_at_valence_band_top_eV": {"+1": null, "0": 1.47, "-1": 2.06}, "formation_energy_with_fermi_level_in_mid_gap_eV": 0.25, "growth_for_these_energies": {"favours_the_defect": "most", "chemical_potentials_from_elements_at_0_K_eV": {"Al": -6.72, "Ge": -4.28}, "in_equilibrium_with": ["O₂ gas at 1000 K and 1 bar", "solid Bi₂O₃ from the Materials Project", "solid Bi₂Al₄O₉ from the Materials Project"]}, "unpaired_electrons": {"+1": null, "0": 1, "-1": 0}}, "ground_state": {"method": "r²SCAN", "program": "our DFT code", "energy_above_hull_meV_per_atom": 0, "magnetic_order": "none"}, "notes_on_the_results": {"notes": ["Aligned by the mean electrostatic potential, HSE06's valence-band top lies 0.51 eV below r²SCAN's, and its conduction-band bottom 0.20 eV above r²SCAN's, whose gap is 2.91 eV with the supercell's settings. These values leave out spin–orbit coupling, which narrows the ground state's gap by 0.32 eV. Unless it is said below, a deep level stays put while those edges move, so its depth changes by that edge's shift.", "The formation energies and levels are from single points in our DFT code with r²SCAN, at the same k-point, on the structures that VASP relaxed: the perfect cell's and the defect's at charges of +1, 0 and −1, and also as the trapped hole distorts it. The elements' energies are our DFT code's too, as the chemical potentials are. The structures, the spins, the orbitals that decide which states count and the relaxation that follows a capture are VASP's. So are r²SCAN's own gap and band edges above.", "The level (+1/0) isn't settled, since if the localised hole comes out too deep, it comes out too near the valence band. At the level (0/−1) the hole is localised on and around one O (one with 1 Al and 3 Bi neighbours). Its energy is taken from the orbital that it empties, in the distorted cell with that orbital filled, since r²SCAN would spread it out, and moves with the valence-band top from r²SCAN to HSE06. In our tests holes that spread this far over their neighbours came out 0.2 to 0.3 eV too deep in a cell of the usual size.", "At a charge of −1, it has 4 O at 1.79 Å, where Ge had 4 O at 1.77 Å. At a charge of +1, it has 4 O at 1.72 to 1.81 Å, where Ge had 4 O at 1.77 Å, and lies 0.4 Å off the site, and 2 O atoms have moved 0.7 Å off their sites. At a charge of 0 the defect has the localised hole. 30% of its orbital is on one O, with 20% on one Bi and 22% in all on two more O, up to 4.5 Å away. The first O's bond to Al, of 1.79 Å, lengthens by 0.04 Å, and its 3 bonds to Bi, of 2.58 Å, change by between −0.25 and +0.41 Å. The O moves 0.32 Å relative to those neighbours.", "The following capture's numbers are only for information, and aren't settled, since the carrier is loosely trapped, and in GaN such a one's emission came out 0.8 eV too low. At a charge of 0 the defect can capture an electron from the conduction-band bottom, which frees 3.03 eV. The atoms then move, by 5.0 amu^½ Å in mass-weighted distance, and give 0.72 eV to phonons, so the emission peaks at 2.31 eV. Of that relaxation, 0.26 eV is the correction for the cell's size, mostly for the ions' polarisation beyond it. The motion and its forces are only those within the cell. By the forces that set off that motion, the phonons' mean energy is 53 meV, and so the Huang–Rhys factor is 14. That makes the band 0.46 eV wide at half its height in the cold, and 0.52 eV at 300 K. The two states' parabolas cross 1.9 eV up, which is the classical barrier to capture without light. Any error in HSE06's gap passes into these energies.", "Whether the perfect crystal traps a hole as deeply isn't known.", "O₂ is taken as no richer than at 1000 K and 1 bar, and all else is at 0 K. With the Fermi level less than 1.56 eV below the conduction-band bottom its energy is below zero, so it would form until it had pushed the Fermi level back.", "The charge 0 is stable by only 0.19 eV, which is within this method's error, so it may not be stable at all. This Al has no valence electron left to give once the defect's charge is −1, so at +1 the further holes are on the host's atoms, some of which may have formed a new bond. Only the nearest neighbours are listed, so longer bonds may be left out. In such a compound of Bi, HSE06's gap may be too wide as well as too narrow, and the levels' depths err with it. The edges' error also passes into the formation energies of charged states, and of those with a shallow or localised carrier.", "With two or more holes, this defect may have a lower structure than the search found, since two O atoms can then bond, and not every pair was tried. So the values that this is likeliest to change aren't given, and the others are for the structures that were found.", "The remaining notes are on the crystal's structure and ground state.", "The ground state's band edges weren't searched for again with spin–orbit coupling, so its gap with that may be too wide.", "Without spin–orbit coupling, a wide gap in r²SCAN of an oxide of Bi is typically within about 10% of the measured edge of absorption."]}, "run_times": {"this_property": ["Our DFT code, r²SCAN single point, 6 runs: from 23 s (66 atoms, 1 k-point, charged cell) to 95 s (66 atoms, 1 k-point, spin-polarised) on 4 vCPUs (Intel Xeon), summing to 5.8 min.", "Our DFT code, HSE06 single point with band energies (33 atoms, 3×3×3 k-mesh, bands at 2 k-points): 2.7 min on 16 vCPUs (Intel Xeon).", "Our DFT code, r²SCAN single point with band energies, 2 runs (33 atoms, 32 k-points): 27 s (bands at 4 k-points) and 1.9 min (bands at 12 k-points) on 4 vCPUs.", "Our DFT code, r²SCAN DFPT Γ-point phonons, permittivity and Born charges with their ground state (33 atoms, 3×3×3 k-mesh, further k-points of its own for the field's response): 2.0 min on 16 vCPUs (AMD EPYC).", "pydefect, finite-size charge corrections, 14 runs: 2 to 5 s each on 4 vCPUs, summing to 43 s.", "Its runs, timed or not, include those on the perfect crystal, and any on an element, but not those behind its hull of competing phases."]}}